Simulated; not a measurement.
{"step": "Hf(NH2)Br2* → Hf(NH2)Br* + Br*", "face": "HfN(100)", "about": "Part of a network of reactions for the thermal atomic layer deposition of HfN on itself. The slab was cut from the crystal at rev-vdW-DF2's lattice (a = 4.529 Å), and is 6.9 Å thick, with its lowest 50% of atoms held and Hf and N outermost. In rev-vdW-DF2 it had the lowest surface energy of 6 endings with the film's own formula, of 6 low-index faces that aren't polar, each in its smallest cell. In rev-vdW-DF2's tests of this slab with Cl, CO and an adatom, a finer k-mesh than the energies' moved an energy of adsorption by up to 0.02 eV (1.1%), a wider cell (where the site was the same) by 0.01 eV (0.6%), and more held layers by 0.07 eV (3.0%), where the percentages are of those energies' mean size. Its low work function can bring the program's warning of density in the vacuum, but 7.5 Å more vacuum moved the energies of NH₃, NH₂ and Br by at most 0.001 eV (0.1% of their binding). Vibrations are taken on a rigid slab, so by the reduced mass the stretch of a bond to one of its N, other than H's, can be a quarter or more too low.", "method": "Plane-wave PAW DFT in our DFT code. rev-vdW-DF2 made the structures and vibrations, from starts that learned potentials proposed, and r²SCAN+rVV10, optB88-vdW and RPBE are single points on those structures. optB88-vdW is close kin to rev-vdW-DF2, so their agreement shows little, and RPBE has no dispersion, so it binds large fragments too weakly. A star marks what is adsorbed. Each fragment is alone in its cell on a clean face, where a film that grows is crowded and rough. Energies are electronic, with no zero-point energy unless they say so. The slab is Hf40N40, with its lowest 40 atoms held, in a cell of 1.03 nm² by 25 Å, with a dipole correction. Its k-mesh is 2×2 shifted for structures and 3×3 for energies, which are extrapolated from a Gaussian smearing of 0.2 eV. Each energy had a search for lower electronic states. rev-vdW-DF2's also tested for a magnet, and the other methods have spin only where it found one. Wavenumbers are with the slab held still, so by the reduced mass the stretch of a bond to one of its atoms is too low, by up to about half where that atom is much the lighter. Reactants and products are each at their lowest found, and apart, from runs that aren't among those timed here. Atoms count as bonded within 1.22 times the sum of their covalent radii plus 0.1 Å, and hollows of different stacking aren't told apart.", "search": "The learned potential PET-MAD began 18 scans and 40 guesses with the bonds half made, and refined the lowest, which it also tried at 24 other places. Another learned potential climbed from 32 copies of the lowest tops. DFT tried 1 of the lowest paths, and a lower one may exist. Moves between sites and conformers are taken to be faster than the step. One calculator jumped between all these structures, which is the likely cause of any warning on its trajectory's energy.", "known_errors": ["Against 15 barriers of small molecules on Ru, Rh, Ir and NiAl, derived from measurements (three are those of functionals that match molecular beams, one of them RPBE), the mean absolute error was 0.41 eV (46% of the mean size) in rev-vdW-DF2, 0.50 (55%) in r²SCAN+rVV10, 0.35 (39%) in optB88-vdW and 0.16 (18%) in RPBE. On average rev-vdW-DF2 put the 7 from the gas 0.56 eV (77%) too low, the 5 splittings on the surface 0.29 eV (31%) too low and the 3 recombinations 0.28 eV (22%) too high. In rev-vdW-DF2, 29 differences between them of over 0.2 eV (0.87 on average) were 58% off, and 86% had the right sign. So rev-vdW-DF2 missed our pass mark (0.2 eV and 25%, with differences under 50% off and 85% right in sign). RPBE met it. Trends between faces are barely tested. No measured case had a halogen, a precursor or a large ligand, or was on Mo or a silicide.", "In all 26 whole reactions that were checked against tabulated enthalpies (of metal halides, carbonyls and RuO₄), all four methods put the way from the gaseous precursor to the film too far uphill, by a mean 1.6 to 1.9 eV a molecule (47% to 57% of the mean size). Their spread doesn't show this error, and how it's shared among the steps is unknown.", "A random 162 steps were searched again on PET-MAD alone, about three times as hard and from another seed. In rev-vdW-DF2 its top was over 0.1 eV lower (about 14% of a typical barrier) in 24, and that much higher in 11. Only 10 of the lower ones were converged saddles that lead to the products, and those were at most 0.5 eV lower.", "As a test of the program alone, VASP made r²SCAN+rVV10 single points on the same structures for 1099 steps of smaller fragments without spin. Its barriers differed from our DFT code's by a mean 0.004 eV (0.6% of their mean size), and by at most 0.03."], "outcome": "The top is a saddle that was converged on DFT's forces, with a negative curvature along its mode. DFT relaxations from its two sides gave the structures before and after it. Those could stop at 0.05 eV/Å, so either may be a shelf and no true minimum.", "top_above_the_reactants_eV": {"rev-vdW-DF2": 0.19, "r²SCAN+rVV10": 0.23, "optB88-vdW": 0.16, "RPBE": 0.19, "range": "0.07 eV, 36% of their mean size (0.07 eV without RPBE)"}, "reaction_energy_eV": {"rev-vdW-DF2": -0.06, "r²SCAN+rVV10": -0.08, "optB88-vdW": -0.11, "RPBE": -0.23, "range": "0.17 eV, 142% of their mean size (0.05 eV without RPBE)", "signs": "agree"}, "rates": {"about": "By transition-state theory, at kT/h over the highest in free energy of the top and the two sides, with no tunnelling, diffusion or count of equivalent paths. Where two fragments meet, a constant is per site, and is to be multiplied by both coverages. The adsorbate's atoms vibrate harmonically on a rigid slab, with imaginary modes and those under 50 cm⁻¹ raised to that, which understates the entropy of what is loosely bound.", "°C": [200, 300, 400], "forward": {"rev-vdW-DF2_zero_point_change_to_the_top_eV": -0.01, "rev-vdW-DF2_prefactor_over_the_top_at_300_°C_per_s": "1.9e+12", "log10_rate_constant_per_s": {"rev-vdW-DF2": [10.3, 10.7, 10.9], "r²SCAN+rVV10": [9.9, 10.3, 10.6], "optB88-vdW": [10.7, 11.0, 11.2], "RPBE": [10.3, 10.7, 10.9], "range": [0.8, 0.7, 0.6], "range_without_RPBE": [0.8, 0.7, 0.6]}}, "backward": {"rev-vdW-DF2_zero_point_change_to_the_top_eV": 0.01, "rev-vdW-DF2_prefactor_over_the_top_at_300_°C_per_s": "1.0e+12", "log10_rate_constant_per_s": {"rev-vdW-DF2": [9.3, 9.7, 10.1], "r²SCAN+rVV10": [8.6, 9.2, 9.6], "optB88-vdW": [9.1, 9.6, 10.0], "RPBE": [7.5, 8.3, 8.8], "range": [1.8, 1.4, 1.3], "range_without_RPBE": [0.7, 0.5, 0.5]}}}, "in_rev-vdW-DF2": {"apart": {"Hf(NH2)Br2*": "Hf to 4 Hf and 1 N; Br to 1 Hf (×2); N to 1 Hf", "Hf(NH2)Br*": "Hf to 4 Hf and 1 N; Br to 1 Hf; N to 1 Hf", "Br*": "Br to 1 Hf"}, "along_the_path": {"before": {"eV_against_the_top_on_the_structures_mesh": -0.18, "parting_Hf1–Br3_Å": 2.78, "bonded": "Hf to 4 Hf and 1 N; Br to 1 Hf (×2); N to 1 Hf"}, "top": {"eV_against_the_top_on_the_structures_mesh": 0.0, "parting_Hf1–Br3_Å": 3.43, "bonded": "Hf to 4 Hf and 1 N; Br to 1 Hf; Br to 2 Hf; N to 1 Hf"}, "after": {"eV_against_the_top_on_the_structures_mesh": -0.24, "parting_Hf1–Br3_Å": 5.02, "bonded": "Hf to 4 Hf and 1 N; Br to 1 Hf (×2); N to 1 Hf"}}, "at_the_top": {"bonds_to_the_slab_Å": {"Hf1–N(s)": [2.06], "Hf1–Hf(s)": [3.05, 3.1, 3.13, 3.15], "Br2–Hf(s)": [2.84], "Br3–Hf(s)": [2.82, 3.29], "N4–Hf(s)": [2.3]}, "own_bonds_Å": {"Hf1–Br2": 2.63, "Hf1–N4": 2.16, "N4–H5": 1.03, "N4–H6": 1.03}, "bader_charge_e": -0.79, "bader_charges_e": {"Hf1": 1.26, "Br2": -0.69, "Br3": -0.72, "N4": -1.35, "H5": 0.36, "H6": 0.35}, "work_function_eV": {"clean": 2.87, "with_it": 3.54}, "d_band_centre_of_the_bonded_atoms_when_clean_eV": 1.44, "largest_move_of_a_slab_atom_Å": 0.18, "wavenumbers_cm-1": "39i 45 65 70 73 99 127 154 158 196 328 476 485 626 662 1452 3322 3411", "structure_Å": "Hf1 0.00 0.00 2.05; Br2 1.19 2.22 2.80; Br3 2.59 -2.19 2.57; N4 -0.91 -1.94 2.28; H5 -0.34 -2.65 2.74; H6 -1.85 -1.95 2.69; Hf(s) 1.12 2.04 -0.04; Hf(s) 2.16 -1.08 0.02; Hf(s) -2.01 1.02 0.00; Hf(s) -0.96 -2.10 -0.02; N(s) 0.08 -0.04 -0.01; Hf(s) 3.11 -4.06 -0.09"}}, "run_times": ["a search for a fragment's poses with the learned potential PET-MAD (86 atoms): 499 s on 16 vCPUs (Intel Xeon).", "a search for a step's saddles with the learned potential PET-MAD (86 atoms): 771 s on 16 vCPUs (AMD EPYC).", "rev-vdW-DF2 search for a saddle and its ends in our DFT code, with the learned potential PET-MAD choosing the steps (86 atoms): 558 s on 16 vCPUs (AMD EPYC).", "rev-vdW-DF2 relaxation of a slab in our DFT code (80 atoms): 41 s on 16 vCPUs (AMD EPYC).", "rev-vdW-DF2 single point on a slab in our DFT code, with a search for lower electronic states, 3 runs (80 to 86 atoms): 50 to 641 s each on 16 vCPUs (AMD EPYC, Intel Xeon).", "r²SCAN+rVV10 single point on a slab in our DFT code, with a search for lower electronic states, 2 runs (80 to 86 atoms): 185 to 782 s each on 16 vCPUs (AMD EPYC, Intel Xeon).", "optB88-vdW single point on a slab in our DFT code, with a search for lower electronic states, 2 runs (80 to 86 atoms): 68 to 72 s each on 16 vCPUs (AMD EPYC).", "RPBE single point on a slab in our DFT code, with a search for lower electronic states, 2 runs (80 to 86 atoms): 60 to 227 s each on 16 vCPUs (AMD EPYC, Intel Xeon).", "searches for saddles and their ends with a learned potential, and not DFT (86 atoms): 23 s on one shared H100.", "rev-vdW-DF2 force constants of an adsorbate by finite differences in our DFT code (86 atoms): 875 s on 16 vCPUs (AMD EPYC)."]}